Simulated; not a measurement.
{"title": "Selective deposition: H₂ [hydrogen] on what MoF₆ [molybdenum hexafluoride] leaves on TiN(111), with a full layer of O in the places of the next N, and H on one O in three", "notation": "A star marks what is bound to the surface. Where an atom is called the face's, it may be the fragment's.", "series": [{"series": "Selective deposition: H₂ [hydrogen] on what MoF₆ [molybdenum hexafluoride] leaves on each surface", "what_changes": "the surface"}, {"series": "Selective deposition: H₂ [hydrogen] on what each precursor leaves on TiN(111), with a full layer of O in the places of the next N, and H on one O in three", "what_changes": "the precursor"}, {"series": "Selective deposition: each co-reactant on what MoF₆ [molybdenum hexafluoride] leaves on TiN(111), with a full layer of O in the places of the next N, and H on one O in three", "what_changes": "the co-reactant"}], "method": {"slab": "The slab was cut from the bulk crystal, with 7 atomic layers, of which 4 are Ti. The lowest 3 are held at the bulk's places. A held layer of O covers its back. It carries the product of the fastest first reaction that was found, O–H* + MoF₆ → O–MoF₅* + HF. For this record DFT relaxed all but the 48 held atoms of the slab's 117 (MoTi₄₈N₃₆H₃O₂₄F₅), in a periodic cell of 10.35 by 10.35 Å at 120° (0.93 nm²) that is 30 Å high.", "dft": "Plane-wave PAW DFT, with a cutoff of 570 eV (around which the plane waves fade out), a 3×3 mesh of k-points shifted from Γ by 0.5 and 0.5 of a step, Gaussian smearing of 0.2 eV and a dipole correction. Each gas is one molecule in a box, at the same cutoff. Structures were converged on r²SCAN+rVV10's own forces, to 0.03 eV/Å unless a doubt says otherwise, by our optimiser, in which a learned potential only chooses the next point. Each energy is then a single point with a search for lower electronic states, magnetic ones included. The values in optB88-vdW, rev-vdW-DF2 and RPBE are such single points on r²SCAN+rVV10's structures, and not those methods' own minima or saddles. RPBE has no dispersion term, so can put a state that dispersion binds, as it does a large adsorbed molecule, far too high.", "search_for_poses": "The bound state is the lowest unreacted one that the searches for reactions met, so only places near the reacting sites were tried.", "search_for_reactions": "The sorts of reaction were chosen by rule, from the molecule's groups and the face's sites. Each was searched with the potential PET-MAD (PET-MAD-S 1.6, learned from r²SCAN without spin), with D3(BJ) added, from many docked starts at a few sites of each kind, by climbing from half-made bonds and by driving them. DFT followed the likeliest paths of the likeliest sorts, going by their tops and by how firmly their products are held. A product is its own path's, and a lower one may lie at another site. A saddle has a negative curvature in DFT, and was followed down on both sides. No barrier was searched for between the gas, the bound state and a path's own start. A lower path, or another reaction altogether, may exist.", "warnings": "The optimiser's points go through the program's interface for dynamics, which can warn of a trajectory's energy whenever the search jumps to an unrelated structure. A real change of electronic state at a given structure shows against its single point, and is then listed as a doubt.", "states": "All of these are r²SCAN+rVV10's, unless a key names another method. An atom's number is its place in the cell, and a bonded neighbour is any atom within about 1.3 times the sum of the covalent radii, which at a saddle can be a mere contact. Energies count from the surface before the step, with any arriving gas far away. An imaginary wavenumber is from DFT's curvature along a direction that the optimiser's model gave, so its size is a lower limit. Atoms' moments are Hirshfeld's. Where a molecule has no bound empty level, its LUMO is a state of its box. The dipole is the whole cell's, and is positive where its positive end is on top. Lists of vibrations hold the other atoms still, and so can give a smaller imaginary one. Positions are those of the molecule and the atoms that hold it, with the vacuum along +z."}, "known_errors": ["This method's transition states missed our check against measurements: r²SCAN+rVV10 put 18 of 19, mostly of small molecules on silicon and metals, lower against the gas than experiments do, and was off by 0.38 eV on average (76% of their mean size, or 3.7 decades in a rate at 250 °C), and rev-vdW-DF2 by 0.30 eV (59%). A second check judged r²SCAN+rVV10's mean errors by pass marks that we fixed beforehand. Its measurements are mostly of small molecules, and its desorptions mostly of weakly bound ones, near 200 K. The 55 free-energy barriers to desorption from metals were 22% off, mostly too high, which passes, but is no better than guessing one value for all (rev-vdW-DF2 was 30% off, mostly too low, and misses). Without Au and Ag r²SCAN+rVV10's error is 32%, which would miss. The 31 on bare oxides and graphite were 18% off, which passes (rev-vdW-DF2 was 29% off, and misses). The 20 prefactors of desorption were 1.5 decades off, mostly too high, which only just passes, but is no better than guessing one value for all. The 16 free-energy barriers to a first reaction on metals were 26% off, mostly too low, which misses (rev-vdW-DF2 was 26% off, mostly too low, and misses). The 14 free-energy barriers to a layer's decomposition on metals were 51% off, mostly too high, which misses, and is no better than guessing one value for all (rev-vdW-DF2 was 50% off, and misses). The worst was four times too high, in a perfect layer that left its fragments no free site, and 3 more layers gave no value. The 10 chances that a precursor reacts at a collision were 4.2 decades off, too high in 8, which misses, and is no better than guessing one value for all (rev-vdW-DF2 was 4.0 decades off, too high in 8, and misses). About half of those references are our estimates from the dose that saturates a face, whereas the calculation is for its best site. The 12 chances that H₂ or CH₄ reacts at a collision with a metal were 1.6 decades off, too high in 12, which passes (rev-vdW-DF2 was 1.0 decades off, too high in 10, and passes). The 43 full layers' densities were 27% off, which misses. On metals the outcome was right for 42 of 43 molecules that react on heating, and 18 of 27 that leave whole, which misses. Another 5 of its slowest cases hadn't ended. No rate was checked for a precursor of Mo, Ru or Hf, on a native oxide, or for any precursor on a layer.", "In r²SCAN+rVV10, 39 bound states moved by 0.02 eV on average (1% of the binding), and by 0.2 eV at most. The tops of 34 fastest reactions moved by 0.11 eV (11% of the barrier): four were lower by 0.1 to 0.5 eV, and three were higher, the worst by 0.8 and 1.2 eV. Once a slower reaction's top fell by 0.5 eV, which made it the fastest. Both searches share their potentials and their rules for sites, so they can miss the same path.", "Outside the rates, energies are electronic ones, extrapolated to no smearing, with no zero-point, thermal or entropy terms and no spin–orbit coupling. They hold for this slab and coverage, and the slab's size wasn't varied for this case.", "The face is one ideal slab, without steps, defects or impurities other than any that its description names, and it carries one such molecule in each cell.", "These are calculated steps on ideal slabs, and no forecast of whether or where a film grows, even where the methods agree. A rule that we built on such steps called 22 of 50 published cases of selective deposition rightly (44%), where always saying “no selectivity” gets 25.", "Our oxidised TiN ends in a closed, ordered layer, in which each O is bonded to three Ti, with no terminal OH or open Ti. In r²SCAN+rVV10 at 250 °C, eight inhibitors reacted 3 to 26 decades more slowly on it than on our amorphous TiO₂, so a real, disordered oxide on TiN may be far more reactive."], "doubts": ["The full, ordered layer is an idealised ending.", "The fragment is taken as given. By r²SCAN+rVV10 at 250 °C and 10 Pa it forms at 10^-3.4 s⁻¹ for each site. That first reaction has doubts of its own."], "binding": {"value": {"quantity": "adsorption energy, which is negative where it binds. With its sign turned it's the barrier to desorption, if none lies in the way of adsorption", "eV": {"r²SCAN+rVV10": -0.11, "optB88-vdW": -0.13, "rev-vdW-DF2": -0.11, "RPBE": -0.01}, "agreement": "The slab's 3 methods with dispersion agree on the sign, and span 0.02 eV, or 18% of r²SCAN+rVV10's value."}, "held_by": "no bond or hydrogen bond, going by distances", "shortest_distances_Å": {"its H to the face's H": 2.06}, "states": {"the surface alone": {"bonded_neighbours_Å": {"H93": "O92 0.97"}, "bader_charges_e": {"H93": 0.63}, "moments_muB": {"cell": 1.23, "H93": 0.0}, "work_function_eV": 6.0, "dipole_e_Å": -0.04}, "the free molecule": {"bonded_neighbours_Å": {"H118": "H119 0.74", "H119": "H118 0.74"}, "bader_charges_e": {"H118": 0.0, "H119": 0.0}, "homo_lumo_gap_eV": {"r²SCAN+rVV10": 10.91}}, "the bound molecule": {"bonded_neighbours_Å": {"H93": "O92 0.97", "H118": "H119 0.75", "H119": "H118 0.75"}, "bader_charges_e": {"H93": 0.64, "H118": 0.02, "H119": 0.0, "sum over the atoms from the gas": 0.01}, "moments_muB": {"cell": 1.26, "H93": 0.0, "H118": 0.0, "H119": 0.0}, "work_function_eV": 6.01, "dipole_e_Å": -0.04}}, "vibrations": {"method": "r²SCAN+rVV10, harmonic, with imaginary wavenumbers written as negative", "moving_atoms": "H2", "zero_point_energy_less_the_reactants_eV": 0.06, "wavenumbers_per_cm": [4352, 460, 242, 129, 82, 59]}, "positions_Å": "O92 7.76 16.42 15.37; H93 7.78 16.37 16.33; H118 8.02 14.89 17.78; H119 8.43 15.45 18.07"}, "reactions": [{"sort": "transfer of its hydrogen to the fragment's F", "equation": "MoF₅* + H₂ → MoHF₄* + HF", "reacting_bonds": {"where_the_path's_search_began": "at the grafted Mo, with the molecule's hydrogen going straight to the F", "bonds_to_form": ["H119–F114", "Mo112–H118"], "bonds_to_break": ["H118–H119"], "bonds_free_to_break_or_stay": ["Mo112–F114"]}, "outcome": "One saddle was found on the path.", "values": [{"quantity": "barrier, from the bound molecule to the highest saddle", "eV": {"r²SCAN+rVV10": 1.47, "optB88-vdW": 1.61, "rev-vdW-DF2": 1.54, "RPBE": 1.61}, "agreement": "The slab's 3 methods with dispersion span 0.14 eV, or 10% of r²SCAN+rVV10's value."}, {"quantity": "energy of the highest saddle, from the reactants apart", "eV": {"r²SCAN+rVV10": 1.37, "optB88-vdW": 1.48, "rev-vdW-DF2": 1.43, "RPBE": 1.6}, "agreement": "The slab's 3 methods with dispersion agree on the sign, and span 0.11 eV, or 8% of r²SCAN+rVV10's value. RPBE, without dispersion, has the same sign as r²SCAN+rVV10."}, {"quantity": "reaction energy with all the products on the surface, from the reactants apart", "eV": {"r²SCAN+rVV10": 0.98, "optB88-vdW": 1.06, "rev-vdW-DF2": 1.02, "RPBE": 0.86}, "agreement": "The slab's 3 methods with dispersion agree on the sign, and span 0.08 eV, or 8% of r²SCAN+rVV10's value. RPBE, without dispersion, has the same sign as r²SCAN+rVV10."}, {"quantity": "reaction energy with the by-product in the gas, from the reactants apart", "eV": {"r²SCAN+rVV10": 1.11, "optB88-vdW": 1.16, "rev-vdW-DF2": 1.11, "RPBE": 0.85}, "agreement": "The slab's 3 methods with dispersion agree on the sign, and span 0.05 eV, or 5% of r²SCAN+rVV10's value. RPBE, without dispersion, has the same sign as r²SCAN+rVV10."}, {"quantity": "desorption energy of the by-product, which includes the surface's relaxation afterwards, with no barrier searched for", "eV": {"r²SCAN+rVV10": 0.14, "optB88-vdW": 0.1, "rev-vdW-DF2": 0.09, "RPBE": -0.01}, "agreement": "The slab's 3 methods with dispersion agree on the sign, and span 0.05 eV, or 36% of r²SCAN+rVV10's value."}], "states": [{"state": "the path's start", "is": "a minimum", "energy_eV": -0.03, "lengths_Å": {"H119–F114": 2.97, "Mo112–H118": 3.82, "H118–H119": 0.74, "Mo112–F114": 1.85}}, {"state": "the saddle", "is": "a saddle", "energy_eV": 1.37, "lengths_Å": {"H119–F114": 1.15, "Mo112–H118": 1.83, "H118–H119": 1.0, "Mo112–F114": 2.14}, "angles_deg": {"H118–H119–F114": 148, "Mo112–F114–H119": 67, "H119–H118–Mo112": 84, "F114–Mo112–H118": 62}, "imaginary_wavenumber_per_cm": 635, "bonded_neighbours_Å": {"Mo112": "H118 1.83, H119 1.99, F117 1.85, F115 1.88, F116 1.89, F113 1.96, F114 2.14, O86 2.27", "F114": "H119 1.15, Mo112 2.14", "H118": "H119 1.00, Mo112 1.83", "H119": "H118 1.00, F114 1.15, Mo112 1.99"}, "bader_charges_e": {"Mo112": 2.65, "F114": -0.64, "H118": -0.3, "H119": 0.49}, "moments_muB": {"cell": 1.24, "Mo112": 1.02, "F114": 0.01, "H118": 0.0, "H119": 0.0}, "work_function_eV": 5.31, "dipole_e_Å": 0.31}, {"state": "the path's end", "is": "a minimum", "energy_eV": 0.98, "lengths_Å": {"H119–F114": 0.93, "Mo112–H118": 1.69, "H118–H119": 1.75, "Mo112–F114": 3.67}, "bonded_neighbours_Å": {"Mo112": "H118 1.69, F115 1.85, F117 1.86, F113 1.95, F116 1.95, O86 2.37", "F114": "H119 0.93", "H118": "Mo112 1.69", "H119": "F114 0.93"}, "bader_charges_e": {"Mo112": 2.44, "F114": -0.73, "H118": -0.31, "H119": 0.7}, "moments_muB": {"cell": 1.54, "Mo112": 1.28, "F114": 0.0, "H118": 0.02, "H119": 0.0}, "work_function_eV": 6.53, "dipole_e_Å": -0.31}, {"state": "the surface after the step", "is": "a minimum", "lengths_Å": {"Mo112–H118": 1.67}, "bonded_neighbours_Å": {"Mo112": "H118 1.67, F115 1.85, F117 1.86, F113 1.94, F116 1.95, O86 2.41", "H118": "Mo112 1.67"}, "bader_charges_e": {"Mo112": 2.43, "H118": -0.26}, "moments_muB": {"cell": 1.48, "Mo112": 1.24, "H118": 0.01}, "work_function_eV": 5.84, "dipole_e_Å": 0.04}, {"state": "the leaving gas", "is": "a molecule of HF", "lengths_Å": {"H119–F114": 0.92}, "bonded_neighbours_Å": {"F114": "H119 0.92", "H119": "F114 0.92"}, "bader_charges_e": {"F114": -0.72, "H119": 0.72}, "homo_lumo_gap_eV": {"r²SCAN+rVV10": 9.74}}], "vibrations_at_its_top": {"method": "r²SCAN+rVV10, harmonic, with imaginary wavenumbers written as negative", "moving_atoms": "H2F2Mo", "zero_point_energy_less_the_reactants_eV": 0.13, "wavenumbers_per_cm": [1909, 1857, 1249, 1017, 650, 601, 405, 329, 313, 236, 190, 179, 118, 90, -633]}, "positions_Å": {"the saddle": "Mo112 7.76 10.46 17.69; F114 7.32 11.41 19.56; H118 8.36 9.65 19.22; H119 7.92 10.43 19.67", "the surface after the step": "O86 7.76 10.45 15.32; Mo112 7.73 10.43 17.73; F113 9.07 11.81 17.53; F115 6.36 9.18 17.76; F116 6.34 11.79 17.55; F117 9.12 9.20 17.72; H118 7.76 10.58 19.40"}}], "rates": {"about": "Rates are by transition-state theory, from each named method's energies on r²SCAN+rVV10's structures, with a value for each temperature. The spread is the range of the methods' logarithms. rev-vdW-DF2 and optB88-vdW are close kin, so their agreement shows little. Gases are ideal, with their translation, rigid rotation, symmetry number and spin. Calculated vibrations are r²SCAN+rVV10's harmonic ones, of the whole molecule and of the surface's light atoms that it engages. A small imaginary one counts as real, and any under 50 cm⁻¹ is raised to that. Every site is taken to cover 0.2 nm², to match the calculated one, to ignore its neighbours and to trap each molecule that strikes it while it's empty. Desorption follows from that by detailed balance. “At once” marks a constant over kT/h, about 10¹³ s⁻¹, where this theory fails and no spread is given. A reaction's rate is how fast an unreacted site is converted for good, if that were its only reaction. A product can fall back until its by-product leaves, or until a further step uses it up, which is assumed to take a second. Only the time that a site spends unreacted is counted, so a rate can exceed that step's. The rate includes the wait for a molecule, so it can't exceed the collisions, and methods that all reach that limit may still differ on the barrier. Tunnelling, other conformers and a weakly bound molecule's free gliding are left out, so the spread isn't the whole error. These are single steps on an ideal face, and not rates of growth.", "celsius": [150, 250, 350, 450], "log10_collisions_with_a_site_per_second": [5.3, 5.2, 5.2, 5.1], "the_whole_molecule": {"vibrations": "calculated", "entropy_of_adsorption_J_per_mol_K_at_250_C_and_1_bar": -67, "desorption": {"log10_prefactor_per_second_at_250_C": 12.5, "arrhenius_activation_energy_eV_at_250_C": {"r²SCAN+rVV10": 0.01, "rev-vdW-DF2": 0.02, "optB88-vdW": 0.04}, "log10_rate_constant_per_second": {"r²SCAN+rVV10": [12.3, 12.4, 12.4, 12.4], "rev-vdW-DF2": [12.3, 12.3, 12.3, 12.3], "optB88-vdW": [12.0, 12.1, 12.1, 12.2], "spread": [0.3, 0.3, 0.3, 0.2]}}, "log10_share_of_sites_taken_if_it_did_not_react": {"r²SCAN+rVV10": [-7.1, -7.1, -7.2, -7.2], "rev-vdW-DF2": [-7.0, -7.1, -7.2, -7.2], "optB88-vdW": [-6.7, -6.9, -7.0, -7.0], "spread": [0.4, 0.2, 0.2, 0.2]}}, "reactions": [{"equation": "MoF₅* + H₂ → MoHF₄* + HF", "vibrations": "calculated", "over_its_transition_state_from_the_bound_molecule": {"log10_prefactor_per_second_at_250_C": 9.6, "arrhenius_activation_energy_eV_at_250_C": {"r²SCAN+rVV10": 1.45, "rev-vdW-DF2": 1.52, "optB88-vdW": 1.59}, "log10_rate_constant_per_second": {"r²SCAN+rVV10": [-7.7, -4.4, -2.1, -0.5], "rev-vdW-DF2": [-8.5, -5.0, -2.6, -1.0], "optB88-vdW": [-9.3, -5.7, -3.2, -1.5], "spread": [1.6, 1.3, 1.1, 1.0]}}, "log10_reverse_rate_constant_per_second": {"r²SCAN+rVV10": [6.7, 7.5, 8.0, 8.3], "rev-vdW-DF2": [6.6, 7.3, 7.9, 8.2], "optB88-vdW": [6.4, 7.2, 7.7, 8.1], "spread": [0.3, 0.3, 0.3, 0.2]}, "desorption_of_its_by_product": "at once", "log10_chance_that_a_colliding_molecule_reacts_before_it_leaves": {"r²SCAN+rVV10": [-20.0, -16.7, -14.5, -12.9], "rev-vdW-DF2": [-20.7, -17.3, -15.0, -13.3], "optB88-vdW": [-21.3, -17.8, -15.4, -13.6], "spread": [1.3, 1.1, 0.9, 0.7]}, "log10_rate_per_site_per_second": {"r²SCAN+rVV10": [-14.8, -11.5, -9.3, -7.7], "rev-vdW-DF2": [-15.5, -12.1, -9.8, -8.2], "optB88-vdW": [-16.0, -12.6, -10.2, -8.5], "spread": [1.2, 1.1, 0.9, 0.8]}}]}, "run_times": ["r²SCAN+rVV10 relaxation, with the learned potential PET-MAD choosing the steps, 5 runs (117 to 119 atoms): 612 to 2,346 s each on 32 vCPUs (AMD EPYC, Intel Xeon).", "r²SCAN+rVV10 single point, with a search for lower electronic states, 8 runs (117 to 119 atoms): 537 to 1,705 s each on 32 vCPUs (AMD EPYC, Intel Xeon).", "r²SCAN+rVV10 relaxation of a molecule in the DFT code, with the learned potential PET-MAD choosing the steps, 2 runs (2 atoms): 11 to 27 s each on 8 vCPUs (AMD EPYC).", "r²SCAN+rVV10 single point of a molecule in the DFT code, with a search for lower electronic states, 2 runs (2 atoms): 14 to 26 s each on 8 vCPUs (AMD EPYC).", "search for the step's paths with the learned potential PET-MAD and D3(BJ) (119 atoms): 4,098 s on 16 vCPUs (AMD EPYC).", "r²SCAN+rVV10 search for saddles and their ends in the DFT code, with the learned potential PET-MAD choosing the steps (119 atoms): 11,232 s on 32 vCPUs (Intel Xeon).", "anneals by molecular dynamics, and relaxations with a learned potential, and not DFT (117 atoms): 61 s on one shared H100.", "rev-vdW-DF2 single point of a molecule in the DFT code, with a search for lower electronic states, 2 runs (2 atoms): 11 to 21 s each on 8 vCPUs (AMD EPYC).", "optB88-vdW single point of a molecule in the DFT code, with a search for lower electronic states, 2 runs (2 atoms): 9 to 23 s each on 8 vCPUs (AMD EPYC).", "RPBE single point of a molecule in the DFT code, with a search for lower electronic states, 2 runs (2 atoms): 6 to 14 s each on 8 vCPUs (AMD EPYC).", "rev-vdW-DF2 single point, with a search for lower electronic states (117 atoms): 824 s on 32 vCPUs (Intel Xeon).", "optB88-vdW single point, with a search for lower electronic states (117 atoms): 327 s on 32 vCPUs (Intel Xeon).", "RPBE single point, with a search for lower electronic states (117 atoms): 926 s on 32 vCPUs (Intel Xeon).", "rev-vdW-DF2 single points on 4 structures in the DFT code, with a search for lower electronic states (119 atoms): 1,084 s on 32 vCPUs (AMD EPYC).", "optB88-vdW single points on 4 structures in the DFT code, with a search for lower electronic states (119 atoms): 1,360 s on 32 vCPUs (AMD EPYC).", "RPBE single points on 4 structures in the DFT code, with a search for lower electronic states (119 atoms): 946 s on 32 vCPUs (AMD EPYC).", "r²SCAN+rVV10 force constants by finite differences in the DFT code, 6 runs (117 to 119 atoms): 980 to 2,957 s each on 32 vCPUs (AMD EPYC, Intel Xeon).", "r²SCAN+rVV10 force constants by finite differences in the DFT code, 2 runs (2 atoms): 23 to 60 s each on 8 vCPUs (AMD EPYC)."]}